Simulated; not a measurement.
{"formula": "Pu2Pd2In", "space_group": "P4/mbm", "property": "orbital make-up of the electronic states", "method": {"name": "r²SCAN, with Löwdin's projections of the states", "program": "our DFT code", "known_error": "In our tests on 61 crystals, our DFT code and VASP agreed within 0.05 eV on a centre and 1 point on a share nine times in ten, but another choice of orbitals often changes a share by 10 to 60% of itself, and typically moves a centre by 0.1 eV, or by 0.3 for an early metal's d and 0.7 for a metal's p."}, "notes": ["Our DFT code projects the states on free atoms' orbitals, made orthogonal by Löwdin's method, and our own script averages over energy, so counts and shares are approximate.", "A shell's centre is the mean energy of the middle 80% of its filled states, over all its element's atoms, and its marks are the means around their 10% and 90% points. Its count includes its share of the bonds, so a formally empty shell has one too.", "Energies are from the Fermi level, and states are counted down to −12 eV, or −17 for Pu 6d, In 5s and In 5p. A shell may have gaps between its marks, so its centre is a mean and needn't be a level. Weight in a distant band can pull a mark far out, and the centre too.", "In reality the 5f states of Pu are much changed by spin–orbit coupling and by correlation, which are left out, so their figures are only a rough guide.", "Densities of states are of both spins, and are converged to about 5%, except beside narrow peaks and in dips. Those at the Fermi level are averaged over about 0.1 eV, so beside a steep edge they take in its tail.", "The rest of the states lies in shells that aren't named, such as most elements' outer s, or in no orbital, as between the atoms. Most metals' empty p shells aren't projected on, so their neighbours' counts and shares take in part of that weight.", "The d shell of Pu is wide enough to take in part of the neighbours' states, so its weight in the filled states and at the Fermi level can be too high.", "These states are calculated without spin–orbit coupling, which would split In 5p.", "The remaining notes are on the crystal's structure and ground state.", "A partly filled 5f shell has several states in r²SCAN, and a calculation can end in one that is up to 0.1 eV per atom above the lowest, with another gap and another ranking of the magnetic orders. In our tests, r²SCAN's volumes for metals with moments on plutonium ran from 6% too small to 10% too large.", "The ground state's moments on plutonium are the spins alone, without the orbital moments that spin–orbit coupling brings. The real moments on plutonium, and their order, may be quite different, and in many such metals they vanish.", "DFT can miss strong correlation in the 5f bands of plutonium, so the real states at the Fermi level may be quite different.", "r²SCAN can give a metal moments that are too large, or that the real one lacks, and can choose the wrong order."], "caution": "The crystal's structure or ground state is in some doubt; see the notes after the results.", "structure": {"cell": {"a": 7.675, "c": 3.89}, "sites": [["Pu", "4g", 0.1769, 0.6769, 0], ["Pd", "4h", 0.372, 0.872, 0.5], ["In", "2b", 0, 0, 0.5]], "relaxed_in": "r²SCAN", "starting_structure": "a calculated one from the Materials Project"}, "values": {"filled_shells": {"Pu 6d": {"electrons_per_atom": 2.2, "centre_eV": -2.66, "lower_mark_eV": -5.4, "upper_mark_eV": -0.5}, "Pu 5f": {"electrons_per_atom": 5.4, "centre_eV": -1.03, "lower_mark_eV": -2.1, "upper_mark_eV": -0.3}, "Pd 4d": {"electrons_per_atom": 9.2, "centre_eV": -3.56, "lower_mark_eV": -4.4, "upper_mark_eV": -2.4}, "In 5s": {"electrons_per_atom": 1.0, "centre_eV": -5.6, "lower_mark_eV": -6.9, "upper_mark_eV": -1.9}, "In 5p": {"electrons_per_atom": 1.8, "centre_eV": -2.22, "lower_mark_eV": -4.4, "upper_mark_eV": -0.4}}, "states_at_the_fermi_level_per_eV_per_atom": 1.07, "mean_states_per_eV_per_atom_in_ranges_from_the_fermi_level": {"−1.5 to 0 eV": 1.68, "−0.3 to 0 eV": 1.11, "0 to 0.3 eV": 1.25, "0 to 1.5 eV": 1.02}, "shares_at_the_fermi_level_percent": {"Pu 5f": 66, "Pu 6d": 18, "In 5p": 6, "Pd 4d": 4, "In 5s": 1, "the rest": 5}, "states_at_the_fermi_level_per_eV_per_atom_of_its_element": {"Pu 6d": 0.48, "Pu 5f": 1.76, "Pd 4d": 0.11, "In 5s": 0.034, "In 5p": 0.33}}, "ground_state": {"method": "r²SCAN", "program": "our DFT code", "energy_above_hull_meV_per_atom": 0, "magnetic_order": "antiferromagnetic"}, "notes_on_the_results": {"notes": ["Within 1.5 eV of the Fermi level the density of states, per eV and atom and averaged over about 0.1 eV, is highest (2.98) at −1.35 eV. It stays above half of that from −1.58 to −1.07 eV, which reaches beyond those 1.5 eV. Within 1.5 eV of the Fermi level it is lowest (0.53) at +1.20 eV.", "The remaining notes are on the crystal's structure and ground state.", "In its magnetic order, a distortion strains the crystal by up to 0.2% and shifts atoms by up to 0.03 Å, which is averaged out in the structure that is given."]}, "run_times": {"this_property": ["Our DFT code, r²SCAN single point with density of states (20 atoms, 5×5×5 k-mesh, 9×9×9 k-mesh for the density of states, spin-polarised): 2.8 min on 16 vCPUs (AMD EPYC)."]}}